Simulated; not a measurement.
{"formula": "LiCaYBr6", "space_group": "P-31c", "property": "point defect", "of": {"defect": "Li vacancy"}, "method": {"name": "DD-RSH-CAM supercell at one k-point, with the atoms held where r²SCAN+rVV10 left them after a search in PBEsol, and corrected for its size", "program": "VASP 6.6.1, with our DFT code for the band gap and the permittivities, and pydefect 0.10.1 for the correction"}, "notes": ["Charges from +3 to −1 were calculated, in a supercell of 54 atoms whose images lie 12.0 Å apart. There, at one mean-value k-point, away from Γ, VASP relaxed 16 defect structures with PBEsol, and then, with r²SCAN+rVV10, the best at each charge that the defect held. A relaxation stops, often at its first step in the second functional, once it is predicted to gain under 4 meV more in the first or 8 meV in the second, and that gain is counted. One that runs out of steps may have up to 50 meV left. The size correction (after Kumagai and Oba) uses a static permittivity of 8.3 to 8.7 by axis.", "VASP then ran DD-RSH-CAM on four of the defect's structures and on the perfect cell, with the atoms held. Those are the states that were stable in r²SCAN or might become so, and the hybrid hasn't tested any other charge. The valence-band top is the perfect cell's highest level, moved by r²SCAN's step from its k-point to the true top, and the gap of 6.8 eV is DD-RSH-CAM's by our DFT code. DD-RSH-CAM's share of exact exchange falls from 100% at short range to 30% at long range, which is the inverse of the crystal's electronic permittivity, and is half way between at 0.4 Å.", "The remaining notes are on the crystal's structure and ground state.", "The gap of a halide in r²SCAN+rVV10 is typically 25 to 35% too narrow, by our tests."], "caution": "Some of these results are doubtful; see the notes after them.", "structure": {"cell": {"a": 6.932, "c": 12.756}, "sites": [["Li", "2c", "1/3", "2/3", 0.25], ["Ca", "2b", 0, 0, 0], ["Y", "2d", "2/3", "1/3", 0.25], ["Br", "12i", 0.0074, 0.3499, 0.127]], "relaxed_in": "r²SCAN+rVV10", "starting_structure": "a calculated one from the Alexandria database"}, "values": {"stable_charges": null, "transition_levels": null}, "ground_state": {"method": "r²SCAN+rVV10", "program": "our DFT code", "energy_above_hull_meV_per_atom": 9, "magnetic_order": "none"}, "notes_on_the_results": {"notes": ["Its levels in DD-RSH-CAM aren't settled, since not every run finished soundly.", "Counting from the valence-band top, the study from r²SCAN+rVV10's energies, in HSE06's gap of 5.2 eV, has (0/−1) at 1.28 eV. That puts (0/−1) 3.94 eV below HSE06's conduction-band bottom. That study's energy at a charge of 0 isn't plain r²SCAN's, whose self-interaction tends to spread a carrier. The trapped hole's energy is taken from its orbital, as calculated in the same structure without that carrier.", "These further numbers aren't settled. By DD-RSH-CAM's own states, at +1, 0 and −1, (+1/0) lies 1.34 eV above the valence-band top, and (0/−1) lies 1.39 eV above the valence-band top."], "on_the_method": {"known_error": "This sort of defect wasn't checked systematically, but donors' levels deeper than 0.1 eV were 0.4 eV from measured ones on average, and anion vacancies' 0.2 eV."}}, "run_times": {"this_property": ["Our DFT code, r²SCAN DFPT permittivity and Born charges with their ground state (18 atoms, 32 k-points, further k-points of its own for the field's response): 17 s on 16 vCPUs (Intel Xeon).", "Our DFT code, RPA@r²SCAN dielectric matrix at one q-point with its ground state (18 atoms, 4 k-points, 2,215 empty bands, 100 eV screening cutoff): 3.6 min on 16 vCPUs (Intel Xeon).", "Our DFT code, DD-RSH-CAM single point (18 atoms, 12 k-points): 59 s on 16 vCPUs (Intel Xeon).", "Our DFT code, r²SCAN single point, 2 runs (18 atoms): 13 s (32 k-points) and 17 s (75 k-points) on 4 vCPUs (Intel Xeon).", "Our DFT code, r²SCAN single point with band energies (18 atoms, 32 k-points, bands at 25 k-points): 7 s on 16 vCPUs (Intel Xeon).", "Our DFT code, r²SCAN single point with band energies, 2 runs (18 atoms): 18 s (48 k-points, bands at 4 k-points) and 19 s (32 k-points, bands at 9 k-points) on 4 vCPUs (Intel Xeon).", "Our DFT code, HSE06 single point (18 atoms, 12 k-points): 29 s on 16 vCPUs (Intel Xeon).", "Our DFT code, r²SCAN DFPT Γ-point phonons, permittivity and Born charges with their ground state (18 atoms, 32 k-points, further k-points of its own for the field's response): 39 s on 16 vCPUs (Intel Xeon).", "pydefect, finite-size charge corrections, 24 runs: 2 to 4 s each on 4 vCPUs, summing to 58 s.", "Its runs, timed or not, include those on the perfect crystal, and the semilocal search for the defect's structures."]}}